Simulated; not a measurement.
{"formula": "CsLi2(OH)3", "space_group": "P2_1/m", "property": "elastic stiffness", "method": {"name": "r²SCAN, from the stresses under strains of about 1% with the atoms relaxed, at 0 K", "program": "dft", "known_error": "In our tests of r²SCAN on semiconductors and insulators without moments, the bulk modulus was typically 6% from the measured one (167 crystals), and the shear modulus 4%, mostly too high (57)."}, "notes": ["The constants are the independent ones, in Voigt's notation, with x along a and y in the plane of a and b.", "The first three moduli are a polycrystal's, as Hill's means of Reuss's and Voigt's bounds, and they give the sound speeds and the Debye temperature. The hydrostatic bulk modulus is a single crystal's, in the limit of zero pressure. The minimum conductivity is Cahill's estimate of what vibrations alone would carry in the same solid fully disordered, at high temperature, and isn't the crystal's.", "An elastically stable crystal can still have unstable vibrations.", "The remaining notes are on the crystal's structure and ground state.", "The gap in r²SCAN is typically 20 to 30% too narrow, by our tests."], "caution": "The crystal's structure or ground state is in some doubt; see the notes after the results.", "values": {"bulk_modulus_GPa": 27.5, "shear_modulus_GPa": 15.6, "young_modulus_GPa": 39.3, "poisson_ratio": 0.26, "elastically_stable": true, "elastic_constants_GPa": {"C11": 34.9, "C12": 20.3, "C13": 17.2, "C22": 78.8, "C23": 15.4, "C33": 45.6, "C44": 17.1, "C55": 14.9, "C66": 18.3, "C15": 8.2, "C25": -0.6, "C35": -0.4, "C46": 3.3}, "density_g_per_cm3": 3.22, "hydrostatic_bulk_modulus_GPa": 25.5, "bulk_modulus_bounds_GPa": [25.5, 29.5], "shear_modulus_bounds_GPa": [14.0, 17.2], "universal_anisotropy_index": 1.3, "bulk_over_shear_modulus": 1.76, "young_moduli_along_x_y_z_GPa": [20.8, 64.4, 35.4], "linear_compressibilities_along_x_y_z_per_TPa": [23.4, 4.32, 11.6], "longitudinal_sound_speed_km_per_s": 3.87, "transverse_sound_speed_km_per_s": 2.2, "mean_sound_speed_km_per_s": 2.45, "debye_temperature_K": 324, "minimum_lattice_thermal_conductivity_W_per_m_K": 0.91}, "structure": {"cell": {"a": 6.321, "b": 5.291, "c": 6.354, "beta": 106.16}, "sites": [["Cs", "2e", 0.1563, 0.25, 0.2747], ["Li", "4f", 0.3497, 0.0035, 0.8156], ["O", "2e", 0.1182, 0.25, 0.7881], ["O", "2e", 0.5977, 0.25, 0.9295], ["O", "2e", 0.6838, 0.25, 0.4093], ["H", "2e", -0.0066, 0.25, 0.6592], ["H", "2e", 0.6219, 0.25, 0.5312], ["H", "2e", 0.7307, 0.25, 0.8842]], "relaxed_in": "r²SCAN", "starting_structure": "a calculated one from the Materials Project"}, "ground_state": {"method": "r²SCAN", "program": "dft", "energy_above_hull_meV_per_atom": 0, "magnetic_order": "none"}, "notes_on_the_results": {"notes": ["The remaining notes are on the crystal's structure and ground state.", "Learned potentials relaxed some other structures of this formula and put them higher, and DFT didn't calculate them, so one may still be lower."]}, "run_times": {"this_property": ["r²SCAN relaxation in a fixed cell for the elastic constants, 8 runs (18 atoms, 90 k-points): from 12 s (2 steps) to 60 s (4 steps) on 4 vCPUs, summing to 3.5 min.", "r²SCAN relaxation in a fixed cell for the elastic constants (18 atoms, 90 k-points, 6 steps): 13 s on 16 vCPUs (Intel Xeon).", "Together these used 18 vCPU-minutes."]}}